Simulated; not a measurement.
{"formula": "B", "space_group": "Pnnm", "property": "Raman spectrum", "method": {"name": "harmonic modes at Γ, from force constants, Born charges and Raman tensors by perturbation theory in r²SCAN, with Placzek's formula for a powder's areas at 532 nm and 300 K, off resonance", "program": "The DFT code, with our own scripts for the modes, their symmetries and their areas", "known_error": "In our tests on 40 insulators, half of 110 measured Raman lines were met within 1.4%, and nine in ten within 7%; the line of largest area was the one that is measured strongest in 8 of 10 crystals (whose spectra we took from memory), and no efficiency was set against a measured one."}, "notes": ["Strongest means of largest area. Widths aren't calculated, and a narrow line may stand taller.", "Only a few kinds of bond are examined in naming a mode's motion, so it may also stretch others.", "The remaining notes are on the crystal's structure and ground state.", "A real form can lie above another if it is made at high pressure or temperature. DFT can also misrank two forms, as r²SCAN puts rutile above anatase, and hcp Co above bcc.", "The gap in r²SCAN is typically 20 to 30% too narrow, by our tests."], "caution": "Some of these results are doubtful; see the notes after them.", "structure": {"cell": {"a": 5.032, "b": 5.6, "c": 6.935}, "sites": [["B", "4g", 0.1479, 0.2292, 0], ["B", "4g", 0.3302, 0.9807, 0], ["B", "4g", 0.3357, 0.4924, 0], ["B", "8h", 0.1531, 0.4072, 0.2081], ["B", "8h", 0.1606, 0.7192, 0.1253]], "relaxed_in": "r²SCAN", "starting_structure": "a calculated one from the Materials Project"}, "values": {"lines_allowed_by_symmetry": 42, "strongest_line_cm-1": 889, "strongest_line_percent_of_area": 25, "strongest_line_efficiency_1e-9_per_cm_per_sr": 11000, "total_efficiency_1e-9_per_cm_per_sr": 44000, "lines": [{"frequency_cm-1": 234, "symmetry": "B2g", "area_percent_of_strongest": 7}, {"frequency_cm-1": 348, "symmetry": "B3g", "area_percent_of_strongest": 23}, {"frequency_cm-1": 395, "symmetry": "Ag", "area_percent_of_strongest": 1}, {"frequency_cm-1": 400, "symmetry": "B3g", "area_percent_of_strongest": 2}, {"frequency_cm-1": 461, "symmetry": "B2g", "area_percent_of_strongest": 1}, {"frequency_cm-1": 472, "symmetry": "B3g", "area_percent_of_strongest": "<1"}, {"frequency_cm-1": 487, "symmetry": "B1g", "area_percent_of_strongest": "<1"}, {"frequency_cm-1": 529, "symmetry": "Ag", "area_percent_of_strongest": 12}, {"frequency_cm-1": 540, "symmetry": "B2g", "area_percent_of_strongest": "<1"}, {"frequency_cm-1": 550, "symmetry": "B1g", "area_percent_of_strongest": 1}, {"frequency_cm-1": 561, "symmetry": "B3g", "area_percent_of_strongest": "<1"}, {"frequency_cm-1": 574, "symmetry": "B2g", "area_percent_of_strongest": "<1"}, {"frequency_cm-1": 603, "symmetry": "Ag", "area_percent_of_strongest": 38}, {"frequency_cm-1": 643, "symmetry": "B1g", "area_percent_of_strongest": "<1"}, {"frequency_cm-1": 671, "symmetry": "Ag", "area_percent_of_strongest": 53}, {"frequency_cm-1": 698, "symmetry": "B3g", "area_percent_of_strongest": "<1"}, {"frequency_cm-1": 699, "symmetry": "B2g", "area_percent_of_strongest": 2}, {"frequency_cm-1": 707, "symmetry": "B1g", "area_percent_of_strongest": "<1", "kinetic_energy_and_motion": "stretches B–B"}, {"frequency_cm-1": 714, "symmetry": "Ag", "area_percent_of_strongest": 16, "kinetic_energy_and_motion": "stretches B–B"}, {"frequency_cm-1": 725, "symmetry": "B2g", "area_percent_of_strongest": 1}, {"frequency_cm-1": 747, "symmetry": "B3g", "area_percent_of_strongest": "<1"}, {"frequency_cm-1": 756, "symmetry": "Ag", "area_percent_of_strongest": 3}, {"frequency_cm-1": 759, "symmetry": "B2g", "area_percent_of_strongest": "<1"}, {"frequency_cm-1": 763, "symmetry": "B1g", "area_percent_of_strongest": "<1"}, {"frequency_cm-1": 777, "symmetry": "B1g", "area_percent_of_strongest": "<1"}, {"frequency_cm-1": 784, "symmetry": "B1g", "area_percent_of_strongest": "<1"}, {"frequency_cm-1": 792, "symmetry": "Ag", "area_percent_of_strongest": "<1"}, {"frequency_cm-1": 799, "symmetry": "B3g", "area_percent_of_strongest": 6}, {"frequency_cm-1": 840, "symmetry": "B1g", "area_percent_of_strongest": "<1", "kinetic_energy_and_motion": "stretches B–B"}, {"frequency_cm-1": 870, "symmetry": "B3g", "area_percent_of_strongest": 3, "kinetic_energy_and_motion": "stretches B–B"}, {"frequency_cm-1": 874, "symmetry": "B2g", "area_percent_of_strongest": 2, "kinetic_energy_and_motion": "stretches B–B"}, {"frequency_cm-1": 889, "symmetry": "Ag", "area_percent_of_strongest": 100, "kinetic_energy_and_motion": "stretches B–B"}, {"frequency_cm-1": 896, "symmetry": "Ag", "area_percent_of_strongest": 54, "kinetic_energy_and_motion": "stretches B–B"}, {"frequency_cm-1": 900, "symmetry": "B1g", "area_percent_of_strongest": 2, "kinetic_energy_and_motion": "stretches B–B"}, {"frequency_cm-1": 917, "symmetry": "B3g", "area_percent_of_strongest": "<1", "kinetic_energy_and_motion": "stretches B–B"}, {"frequency_cm-1": 937, "symmetry": "B2g", "area_percent_of_strongest": 2, "kinetic_energy_and_motion": "stretches B–B"}, {"frequency_cm-1": 942, "symmetry": "Ag", "area_percent_of_strongest": 33, "kinetic_energy_and_motion": "stretches B–B"}, {"frequency_cm-1": 950, "symmetry": "B1g", "area_percent_of_strongest": "<1", "kinetic_energy_and_motion": "stretches B–B"}, {"frequency_cm-1": 1130, "symmetry": "B1g", "area_percent_of_strongest": 1, "kinetic_energy_and_motion": "stretches B–B"}, {"frequency_cm-1": 1131, "symmetry": "Ag", "area_percent_of_strongest": 31, "kinetic_energy_and_motion": "stretches B–B"}, {"frequency_cm-1": 1179, "symmetry": "B1g", "area_percent_of_strongest": "<1", "kinetic_energy_and_motion": "stretches B–B"}, {"frequency_cm-1": 1183, "symmetry": "Ag", "area_percent_of_strongest": 7, "kinetic_energy_and_motion": "stretches B–B"}], "optical_modes_by_where_symmetry_allows_them": {"Raman": "12Ag + 12B1g + 9B2g + 9B3g", "infrared": "8B1u + 11B2u + 11B3u", "neither Raman nor infrared": "9Au"}, "mean_electronic_permittivity": 11.18}, "measured": ["Measured on B (R-3m): electronic permittivity 6.5 (Kramers-Kronig analysis of EELS loss function).", "Measured on B (beta-rhombohedral, R-3m): electronic permittivity 8.4 (polycrystal, short-wavelength side of the 21 um absorption band)."], "ground_state": {"method": "r²SCAN", "program": "dft", "energy_above_hull_meV_per_atom": 29, "magnetic_order": "none"}, "notes_on_the_results": {"notes": ["In the vibration at 889 cm⁻¹, with the largest move of an atom taken as 0.1 Å, the first-order changes of length include −0.12 to +0.14 Å for B–B (1.66 to 1.90 Å long, and changing most at 1.72).", "For the three strongest lines, the sites with at least 15% of the kinetic energy are: B4 (45%), B5 (18%), B2 (16%) and B3 (15%) in the Ag line at 889 cm⁻¹; B2 (58%) and B5 (20%) in the Ag line at 896 cm⁻¹; B4 (80%) in the Ag line at 671 cm⁻¹. An element's sites are numbered in the structure's order.", "With a least direct gap of only 1.83 eV in r²SCAN, the Raman strengths are rough, and in our test a gap of 1.2 eV gave ZnO the wrong strongest line. They grow fast as a gap narrows, so any error in the gap shows in them, and a laser of 2.33 eV that is near the real gap, or above it, gives other strengths, by resonance.", "A separate calculation of its harmonic spectrum, by frozen waves, found no imaginary mode at its own wavevectors.", "The remaining notes are on the crystal's structure and ground state.", "Another structure of this formula, a measured one (COD 9017847) in space group R-3m, lies 29 meV per atom below the crystal."]}, "run_times": {"this_property": ["r²SCAN DFPT Γ-point phonons, permittivity and Born charges with their ground state (28 atoms, 72 k-points, further k-points of its own for the field's response): 5 s on one H100 GPU.", "r²SCAN DFPT Raman tensors and χ⁽²⁾ with their ground state (28 atoms, 80 k-points, 384-point k-mesh for the density and further k-points of its own for the field's response): 3.8 min on 16 vCPUs (AMD EPYC).", "Together these used 61 vCPU-minutes and 5 s of an H100."]}}